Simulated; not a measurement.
{"formula": "Cu2PtF6", "space_group": "C2/c", "property": "plasma frequency and Fermi velocity", "method": {"name": "r²SCAN+U+rVV10 (U = 3 eV on Cu)", "program": "The DFT code and BoltzTraP2 26.3.1", "known_error": "In our tests on 28 metals, its plasma frequencies missed the measured ones by 13% in the median and were mostly too high, most of all in the magnets Fe and FeSn, at 1.7 and 2.6 times the measured."}, "notes": ["BoltzTraP2 interpolated the bands from 743 irreducible k-points. The sums over the Fermi surface are at 300 K, without spin–orbit coupling. The plasma frequency is Drude's, unscreened. All electrons are taken to have one mean free path λ, which isn't calculated. Correlations that make electrons heavier are left out.", "These figures depend on the U, and this method can leave a real Mott insulator metallic.", "These are the figures of the magnetic order that is given, and can change much with that order.", "The remaining notes are on the crystal's structure and ground state.", "r²SCAN+U+rVV10 can choose the wrong magnetic order, or give one to a crystal that really has none."], "caution": "The crystal's structure or ground state is in some doubt; see the notes after the results.", "structure": {"cell": {"a": 10.142, "b": 8.119, "c": 5.495, "beta": 102.52}, "sites": [["Cu", "8f", 0.1311, 0.1497, 0.1199], ["Pt", "4e", 0, 0.5192, 0.25], ["F", "8f", 0.138, 0.3467, 0.3218], ["F", "8f", 0.137, 0.3023, 0.8345], ["F", "8f", 0.1176, 0.0368, 0.4166]], "relaxed_in": "r²SCAN+U+rVV10 (U = 3 eV on Cu)", "starting_structure": "a calculated one from the Alexandria database"}, "values": {"plasma_frequency_eV": 1.9, "rms_fermi_velocity_1e5_m_per_s": 2.46, "resistivity_times_mean_free_path_1e-16_ohm_m2": 51.6, "lowest_plasma_frequency_eV": 0.2, "highest_plasma_frequency_eV": 3.12, "resistivity_times_mean_free_path_along_best_axis_1e-16_ohm_m2": 25.1, "resistivity_times_mean_free_path_along_worst_axis_1e-16_ohm_m2": null, "spin_polarisation_of_current_percent": 49}, "ground_state": {"method": "r²SCAN+U+rVV10", "program": "dft", "energy_above_hull_meV_per_atom": 114, "magnetic_order": "ferromagnetic", "kind_of_order_is_decided_in_this_method": false}, "notes_on_the_results": {"notes": ["The plasma frequency is 3.12 eV along c, 1.02 along b and 0.20 normal to the bc plane, with a root mean square of 1.90.", "The resistivity times λ is 25.1 × 10⁻¹⁶ Ω m² along c, 57.7 along b and 1100 normal to the bc plane, with a harmonic mean of 51.6. A product of over 999 isn't given as a value, since it is only rough, and the k-mesh's noise can make it far too low.", "The mean plasma frequency is 1.64 eV for the majority spin and 0.96 eV for the minority spin, which add in squares. In these sums the two spins have 0.02 and 0.26 states per eV and atom, with root-mean-square velocities of 8.52 and 1.29 × 10⁵ m/s. With one relaxation time, the current's spin polarisation is 49%, in favour of the majority spin.", "The remaining notes are on the crystal's structure and ground state.", "The crystal's relaxation moved far from the starting structure.", "The magnetic order is undecided, since the lowest states are too close to rank with confidence.", "The crystal comes out as a metal with its U, which suits insulators: a U favours moments, and an order of charges or orbitals that would open a gap can be missed."]}, "run_times": {"this_property": ["r²SCAN+U+rVV10 single point with band energies, 6 runs (18 atoms, 432 k-points, spin-polarised): from 44 s (bands at 100 k-points) to 81 s (bands at 281 k-points) on 16 vCPUs, summing to 6.9 min.", "BoltzTraP2, band interpolation and Boltzmann transport, 3 runs (18 atoms, 6 bands): from 4 s (100 irreducible k-points) to 6 s (743 irreducible k-points) on 4 vCPUs (AMD EPYC), summing to 14 s.", "Together these used 1.9 vCPU-hours."]}}